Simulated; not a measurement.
{"formula": "RuNb3S6", "space_group": "P6_322", "property": "plasma frequency and Fermi velocity", "method": {"name": "r²SCAN", "program": "The DFT code and BoltzTraP2 26.3.1", "known_error": "In our tests on 28 metals, its plasma frequencies missed the measured ones by 13% in the median and were mostly too high, most of all in the magnets Fe and FeSn, at 1.7 and 2.6 times the measured."}, "notes": ["BoltzTraP2 interpolated the bands from 213 irreducible k-points. The sums over the Fermi surface are at 300 K, without spin–orbit coupling. The plasma frequency is Drude's, unscreened. All electrons are taken to have one mean free path λ, which isn't calculated. Correlations that make electrons heavier are left out.", "These are the figures of the magnetic order that is given, and can change much with that order."], "caution": "Some of these results are doubtful; see the notes after them.", "structure": {"cell": {"a": 5.789, "c": 11.918}, "sites": [["Ru", "2c", "1/3", "2/3", 0.25], ["Nb", "2a", 0, 0, 0], ["Nb", "4f", "1/3", "2/3", 0.5029], ["S", "12i", 0.002, 0.3342, 0.3688]], "relaxed_in": "r²SCAN", "starting_structure": "a calculated one from the Open Quantum Materials Database"}, "values": {"plasma_frequency_eV": 1.16, "rms_fermi_velocity_1e5_m_per_s": 1.95, "resistivity_times_mean_free_path_1e-16_ohm_m2": 84.4, "lowest_plasma_frequency_eV": 0.6, "highest_plasma_frequency_eV": 1.82, "resistivity_times_mean_free_path_along_best_axis_1e-16_ohm_m2": 39.8, "resistivity_times_mean_free_path_along_worst_axis_1e-16_ohm_m2": 192}, "ground_state": {"method": "r²SCAN", "program": "dft", "energy_above_hull_meV_per_atom": 0, "magnetic_order": "antiferromagnetic"}, "notes_on_the_results": {"notes": ["The plasma frequency is 0.60 eV in the ab plane and 1.82 along c, with a root mean square of 1.16. On their own k-mesh, these sums have 0.23 states per eV and atom at the Fermi level.", "The resistivity times λ is 192 × 10⁻¹⁶ Ω m² in the ab plane and 39.8 along c, with a harmonic mean of 84.4.", "In this method it has few carriers, whose number rests on a slight overlap of the bands, so these figures are only rough.", "The remaining notes are on the crystal's structure and ground state.", "Only some starts reach its moments, and DFT often gives such a metal moments that the real one lacks, so this one's may not be real."]}, "run_times": {"this_property": ["r²SCAN single point with band energies, 5 runs (20 atoms, 405 k-points, spin-polarised): from 42 s (bands at 35 k-points) to 2.5 min (bands at 320 k-points) on 16 vCPUs (AMD EPYC), summing to 7.8 min.", "BoltzTraP2, band interpolation and Boltzmann transport, 3 runs (20 atoms, 12 bands): from 3 s (35 irreducible k-points) to 4 s (213 irreducible k-points) on 4 vCPUs (AMD EPYC), summing to 11 s.", "Together these used 2.1 vCPU-hours."]}}